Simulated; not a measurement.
{"formula": "Y6RhTe2", "space_group": "Pnma", "property": "surface energy and work function", "of": {"face": "(1 0 1)", "termination": "Y, with 2 Y at 0.60 Å beneath it as cut"}, "method": {"name": "r²SCAN+rVV10 on a slab", "program": "dft", "known_error": "In our r²SCAN tests on four faces of Fe and Ni, work functions were 0.25 to 1.0 eV too low, and Fe's mean surface energy matched measurement; other magnets' are untested."}, "notes": ["The slab was started in the crystal's magnetic order, and no other was tried at the face.", "The surface stress is rough: in our test on one face of a metal, it went from 0.8 to 1.9 N/m with the mesh and the thickness.", "The cut breaks 14.2 Y–Y (3.34 to 3.79 Å) and 12.2 Y–Te (3.05 to 3.30 Å) bonds per nm², for the two new faces together.", "The slab is bare and stoichiometric. A learned potential (PET-OMat) chose its cut and starting positions, from which r²SCAN+rVV10 relaxed it. A reconstruction may have been missed, and no other thickness was tried.", "The values leave out spin–orbit coupling."], "caution": "The crystal's structure or ground state is in some doubt; see the notes after the results.", "values": {"surface_energy_J_per_m2": 1.08, "work_function_eV": 3.42, "tensile_surface_stress_averaged_over_directions_N_per_m": 1.3, "outer_atoms_move_out_from_slab_middle_A": {"Y": -0.09}}, "structure": {"cell": {"a": 21.718, "b": 4.01, "c": 11.499}, "sites": [["Y", "4c", 0.0045, 0.25, 0.1161], ["Y", "4c", 0.1096, 0.25, 0.8023], ["Y", "4c", 0.1525, 0.25, 0.5266], ["Y", "4c", 0.2645, 0.25, 0.2379], ["Y", "4c", 0.3569, 0.25, 0.5602], ["Y", "4c", 0.4766, 0.25, 0.8814], ["Rh", "4c", 0.4271, 0.25, 0.1333], ["Te", "4c", 0.1247, 0.25, 0.2634], ["Te", "4c", 0.2383, 0.25, 0.9545]], "relaxed_in": "r²SCAN+rVV10", "starting_structure": "a calculated one from the Materials Project", "slab": {"atoms": 72, "thickness_A": 20.3, "surface_cell": {"a": 4.01, "b": 24.57, "gamma": 90.0}}}, "ground_state": {"method": "r²SCAN+rVV10", "program": "dft", "energy_above_hull_meV_per_atom": 4, "magnetic_order": "ferromagnetic", "kind_of_order_is_decided_in_this_method": false}, "notes_on_the_results": {"notes": ["Another cut of this face gives 1.08 J/m².", "The remaining notes are on the crystal's structure and ground state.", "Learned potentials relaxed some other structures of this formula and put them higher, and DFT didn't calculate them, so one may still be lower.", "The magnetic order is undecided, since a rougher run with opposed spins, which are slight within the atomic spheres, ended near or below parallel spins and wasn't followed up. DFT often gives a metal weak moments that the real one lacks, so this one's may not be real."]}, "run_times": {"this_property": ["The learned potential PET-OMat, first guess at the structure, which DFT may not use (36 atoms): 16 s on 4 vCPUs (AMD EPYC).", "The learned potential PET-OMat, screening and relaxations of candidate slabs, 4 runs: from 1.7 min (at most 96 atoms, 1 face) to 4.3 min (at most 109 atoms, 6 faces) on 16 vCPUs, summing to 10 min.", "r²SCAN+rVV10 relaxation in a fixed cell, 4 runs (spin-polarised, cell with vacuum): from 4.5 min (36 atoms, 18 k-points, 6 steps) to 21 min (72 atoms, 18 k-points, 8 steps) on 16 vCPUs (AMD EPYC), summing to 49 min.", "r²SCAN+rVV10 single point, 7 runs (spin-polarised): from 4.2 min (36 atoms, 42 k-points, cell with vacuum) to 25 min (72 atoms, 42 k-points, cell with vacuum) on 16 vCPUs, summing to 77 min.", "Together these used 36 vCPU-hours.", "These runs were for 4 cuts of its faces together."]}}